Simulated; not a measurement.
{"formula": "LiMnVF6", "space_group": "P4_2nm", "property": "magnetocrystalline anisotropy and orbital moments", "method": {"name": "r²SCAN with spin–orbit coupling, in the projected form, by second variation, without the spins' canting", "program": "dft", "known_error": "Our tests hardly cover such a crystal, and so don't give its error. r²SCAN has no unique form for spins that can tilt. On 60 random magnets with small cells, in the DFT code but with older PAW data and coarser k-meshes, the spin–orbit part in its multicollinear form, which we trust less, differed from the projected form's by a median of 21%, and had the other sign for 6."}, "notes": ["These values belong to the calculated collinear order, which may well not be the real one, and another order would have others.", "In the calculated order, spins are parallel out to 3.14 Å, and opposed in all of the Mn–V pairs at 3.69 Å and in none of the Mn–Mn pairs at 4.72 Å. The real crystal's pattern can be another.", "The anisotropy is for 0 K, and includes the dipolar energy. We haven't tested the orbital moments against measurements.", "An element's sites are numbered as they come in the structure.", "The remaining notes are on the crystal's structure and ground state.", "A real form can lie above another if it is made at high pressure or temperature. DFT can also misrank two forms, as r²SCAN puts rutile above anatase, and hcp Co above bcc.", "In our tests on five chlorides and bromides, the gap in r²SCAN with a U was up to 1.5 eV too narrow. We have tested no fluoride, whose gap may be several eV too narrow.", "r²SCAN+U can choose the wrong magnetic order, or give one to a crystal that really has none."], "caution": "Some of these results are doubtful; see the notes after them.", "structure": {"cell": {"a": 4.722, "c": 9.406}, "sites": [["Li", "2a", 0, 0, 0], ["Mn", "2a", 0, 0, 0.3339], ["V", "2a", 0, 0, 0.6676], ["F", "4c", 0.1885, 0.1885, 0.8272], ["F", "4c", 0.1965, 0.1965, 0.5128], ["F", "4c", 0.2107, 0.2107, 0.1648]], "relaxed_in": "r²SCAN+U (U = 1.7 eV on Mn and 1 eV on V)", "starting_structure": "a measured one from the Crystallography Open Database"}, "values": {"anisotropy_constant_MJ_per_m3": 0.11, "anisotropy_energy_meV_per_magnetic_atom": 0.036, "easy_axis": "c", "direction_is_clear_of_the_known_error": false, "orbital_moments_μB": {"spins along c": {"V": -0.037}, "spins along a": {"V": -0.03}}}, "ground_state": {"method": "r²SCAN+U", "program": "dft", "energy_above_hull_meV_per_atom": 8, "magnetic_order": "antiferromagnetic"}, "notes_on_the_results": {"notes": ["These values may be far off, even in sign, since it is an insulator whose V has 2 of one spin's d orbitals, and none of the other's, over 80% full.", "Spin–orbit coupling is added to the collinear state by second variation. In r²SCAN the spin moments within atomic spheres are Mn ±4.21, V ±1.51, F2 ±0.04 μB. This calculation leaves out the U, so its moments and gap differ from the ground state's. The magnetic atoms are taken to be those of Mn and V. Without spin–orbit coupling, and on a rough k-mesh, the gap is about 1.2 eV.", "The easy axis comes out as c. Spins at right angles to it, along a, cost 0.0357 meV per magnetic atom more, so K = 0.109 MJ/m³. K is less than semilocal functionals usually miss by in an insulator, so which direction is easier isn't settled.", "In meV per magnetic atom, the energy along a less that along c is made of +0.0357 from spin–orbit coupling in second variation and +0.0000 from the dipolar fields between the atoms (without a sample's shape). Half the change in each element's spin–orbit energy is Li +0.0000, Mn +0.0001, V +0.0332, F +0.0023. That splits what two elements cause together equally between them, and would add up to the first part if second order were exact.", "Orbital moments are means over a site's atoms, projected on orthogonalised (Löwdin) atomic orbitals, in second variation, and positive where parallel to the atom's spin.", "The dipolar part is summed over the spin density of the run without spin–orbit coupling. It leaves out each atom's field on itself, taking an atom to be all the points that lie nearest to it. With touching spheres as the atoms, it would be −0.0022 meV per magnetic atom, in place of +0.0000.", "In its projected form, r²SCAN sees the spin density only along the direction that is being tested, so a tilt of the spins away from that direction has no exchange field. Symmetry lets the spins cant when they lie along some of these directions. The projected form leaves out the energy of that canting, which can exceed the whole anisotropy, and reverse its sign. Second variation in the multicollinear form, which includes canting but can also give an ion a false anisotropy, above all one of spin ½, would make the whole energy along a less that along c −0.0127 meV per magnetic atom, in place of +0.0357, and a the easiest direction.", "The finest k-mesh has 600 points, with a smearing of 0.05 eV. The directions are compared by their free energies at that smearing. The PAW data and the cutoff, of 627 eV, are the defaults of the DFT code.", "The remaining notes are on the crystal's structure and ground state.", "The crystal lies 8 meV per atom above another structure of this formula, a measured one (COD 4030184) in space group P321."]}, "run_times": {"this_property": ["r²SCAN single point (18 atoms, 75 k-points, spin-polarised): 50 s on 4 vCPUs (Intel Xeon).", "NumPy and SciPy, dipolar sum over the spin density: 24 s on 4 vCPUs (Intel Xeon).", "r²SCAN single point with force-theorem magnetic anisotropy, continued from the converged state, 2 runs (18 atoms, 75 k-points, 600-point k-mesh for the non-self-consistent bands, spin-polarised): 8.0 to 9.1 min each on 4 vCPUs (Intel Xeon).", "Together these used 73 vCPU-minutes."]}}